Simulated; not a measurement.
{"material": "amorphous SiO₂/largely crystalline HfO₂ with an oxide layer of 50% Ce and 50% Mg", "family": "dipole layers between amorphous silica and largely crystalline hafnia", "design": {"dopant": "Ce", "codopant": "Mg", "share": 50}, "added_cations_1e14_per_cm2": {"Ce": 3.63, "Mg": 3.63}, "method": "Learned potentials made this structure. NEP89 quenched the two films, and PET-MAD relaxed them, and then, with every mass set to 25 u, melted the middle of the stack at 5000 K, held it at 3200 K for 4.5 ps, cooled it to 1400 K in 9 ps and then to 100 K, and relaxed it. r²SCAN at 500 eV (PAW, Γ point, dipole correction) then relaxed it for up to 12 steps, towards 0.12 eV/Å. Atoms tagged 0 stayed where the potentials put them, and those tagged 2 moved as one body. The undoped stacks' and crystalline oxides' values were calculated beforehand in the DFT code, with the same PAW files. A threshold shift is the vacuum step of a blank, which is the same stack with a layer of HfO₂, less this stack's.", "check_against_measurements": "This method missed its check: for six elements, differences between mean shifts were 0.32 V off, where 0.25 was allowed and predicting no change gives 0.44. That supports a large change's direction, and not its size. The other quantities are unchecked. No measured shift was compared for Ce.", "limits": "There is no silicon channel, gate metal or fixed charge, and the layer was put at the interface by hand. The potentials have no explicit long-range electrostatics. PET-MAD's energies favour large dipoles more than r²SCAN's do, so it probably exaggerates differences between layers. The slab's free faces can set its gap. The melt's height is fixed by an assumed volume for each oxide, which the added thickness mostly repeats.", "note": "This is one small glass. Its step scatters from glass to glass by 0.6 to 1.2 V, depending on the layer, so only the mean of many is a prediction. A state's shares are as the DFT code divides it among the atoms, and another division would give other shares.", "zero_of_the_shifts": "The blank only adds HfO₂ to HfO₂, which should shift nothing, yet its vacuum step lies 0.26 ± 0.05 V from that of the stack with no layer, for an unknown cause. So the zero of these shifts is unsure by about that much, and those from the blank were mostly more negative than the measured ones.", "threshold_shift_of_all_cells_V": {"mean": -0.422, "standard_error": 0.064, "cells": 125, "mean_from_the_stack_with_no_layer": -0.147}, "r2SCAN": {"vacuum_step_hafnia_less_silica_eV": 0.195, "slab_gap_eV": 1.253, "highest_filled_state_shares": {"O": 0.86, "Si": 0.0, "Hf": 0.04, "Ce": 0.1, "Mg": 0.0}, "lowest_empty_state_shares": {"O": 0.03, "Si": 0.0, "Hf": 0.0, "Ce": 0.97, "Mg": 0.0}, "threshold_shift_V": -0.969, "largest_force_left_eV_per_angstrom": 0.322, "dopants": {"Ce": {"effective_coordination_number": 4.54, "oxygen_bond_angstrom": 2.203, "share_of_its_oxygens_on_Si": 0.24, "share_of_its_oxygens_on_Hf": 0.82}, "Mg": {"effective_coordination_number": 4.39, "oxygen_bond_angstrom": 2.022, "share_of_its_oxygens_on_Si": 0.75, "share_of_its_oxygens_on_Hf": 0.33}}, "Si_O_Si_bridges": 39, "oxygens_on_one_Si": 17, "O_O_bonds": 0}, "structure_from_the_learned_potentials": {"cell_angstrom": [10.5, 10.5, 29.0], "elements": "O O O O O O Si O O O O Si O Si O O O O O O Si Si O O O Si O O Si Si O O Si O O O Si Si O O O Si O Si O Si O O O O O Si Si Si O O Si Si O Si O Si O Si O O O Si O O O Si O O O Hf O O O Hf Hf Hf O O O Hf Hf O O O O O O O O O O O Hf O O Hf O Hf O Hf O O Hf Hf O O Hf O O Hf Hf Hf O O O O O Hf Hf Hf O O O O O O Hf O O O Hf Hf O O Hf Hf O O Ce O O O Ce O Mg O Mg Ce Ce O O O O O Mg O Mg O", "tags": "10001101011011010100010001101011110100110100101110011000110110110010001012112222121121221212222111111221211221212112211222212111121221121112221211111111111111111111", "positions_angstrom": [[2.084, 5.118, 12.588], [0.661, 9.747, 8.352], [6.392, 0.08, 6.087], [7.056, 6.276, 7.977], [10.318, 9.956, 12.975], [6.662, 4.412, 9.884], [3.548, 4.322, 8.599], [2.373, 10.154, 13.439], [1.014, 5.761, 5.729], [3.332, 7.181, 11.555], [8.724, 8.868, 14.699], [2.032, 4.522, 6.028], [7.858, 8.106, 10.626], [6.458, 8.844, 10.08], [0.21, 8.219, 6.234], [8.897, 2.231, 9.692], [8.786, 9.761, 7.077], [3.604, 5.554, 9.602], [6.623, 9.384, 8.501], [3.448, 2.837, 9.246], [7.683, 5.137, 8.908], [5.626, 9.608, 15.378], [4.848, 4.446, 7.63], [6.923, 8.059, 6.152], [3.56, 4.6, 5.376], [0.077, 5.641, 9.567], [6.828, 3.086, 12.212], [0.083, 6.417, 8.14], [1.49, 10.435, 9.614], [8.781, 2.547, 8.101], [4.127, 9.6, 16.095], [4.659, 3.748, 14.623], [4.431, 6.395, 10.708], [4.953, 5.084, 11.674], [0.452, 0.403, 5.974], [0.881, 1.4, 10.016], [10.4, 6.648, 6.53], [6.131, 1.59, 6.654], [0.347, 4.054, 9.734], [7.32, 5.761, 12.017], [1.228, 3.154, 5.579], [10.349, 2.592, 10.406], [7.602, 1.926, 7.214], [0.953, 1.858, 6.54], [5.484, 7.45, 10.124], [5.069, 4.354, 6.023], [8.9, 5.823, 9.992], [6.038, 10.018, 11.026], [10.067, 0.471, 15.46], [2.431, 1.623, 7.15], [10.278, 2.245, 7.594], [1.256, 9.405, 12.568], [9.258, 10.363, 14.185], [3.51, 1.493, 8.342], [5.62, 2.829, 5.702], [5.017, 1.381, 7.808], [8.385, 6.83, 11.448], [8.789, 4.287, 15.488], [8.871, 6.285, 6.044], [6.494, 4.464, 11.524], [1.453, 9.509, 10.941], [7.275, 6.494, 6.385], [9.462, 7.011, 12.565], [1.877, 6.588, 11.966], [2.263, 4.556, 7.64], [8.531, 4.134, 7.969], [5.334, 0.219, 14.168], [10.399, 9.663, 6.906], [6.222, 5.468, 5.63], [3.064, 0.186, 9.151], [0.913, 6.488, 10.633], [7.186, 9.444, 6.966], [2.731, 9.144, 18.136], [3.941, 10.246, 23.612], [2.087, 6.601, 17.946], [9.208, 7.579, 19.326], [9.177, 2.599, 21.61], [7.437, 7.806, 23.566], [7.443, 10.248, 23.614], [5.688, 3.847, 23.194], [3.816, 0.399, 17.912], [7.44, 1.188, 22.089], [0.158, 9.006, 18.885], [7.73, 8.925, 18.951], [3.939, 2.553, 23.561], [0.258, 10.392, 17.317], [3.943, 6.433, 22.088], [9.19, 0.069, 21.8], [7.783, 3.843, 19.207], [3.938, 4.996, 23.62], [3.815, 3.873, 19.638], [2.183, 2.593, 21.609], [0.444, 4.993, 23.624], [9.185, 7.847, 21.608], [5.692, 0.07, 21.797], [7.52, 1.315, 20.011], [7.929, 5.717, 15.522], [7.401, 6.624, 19.992], [2.072, 2.623, 19.365], [9.605, 6.671, 17.599], [9.676, 4.019, 16.785], [5.693, 9.098, 23.186], [5.686, 2.596, 21.606], [7.126, 0.219, 18.357], [7.438, 4.998, 23.624], [9.249, 2.459, 19.481], [0.761, 8.631, 16.034], [0.434, 2.551, 23.564], [9.187, 3.848, 23.198], [5.812, 7.877, 19.459], [5.692, 5.317, 21.804], [0.466, 1.43, 20.037], [7.44, 6.436, 22.094], [0.447, 6.578, 19.969], [3.951, 7.097, 19.968], [2.194, 9.095, 23.187], [0.444, 6.43, 22.092], [3.405, 1.183, 14.106], [0.297, 3.85, 19.282], [2.199, 7.842, 21.602], [7.433, 2.554, 23.567], [3.947, 7.804, 23.56], [9.192, 5.321, 21.812], [2.057, 7.851, 19.494], [3.94, 1.184, 22.086], [2.871, 4.222, 15.737], [4.197, 1.929, 12.514], [5.32, 9.75, 18.836], [2.197, 2.959, 14.22], [0.449, 7.801, 23.558], [5.663, 1.745, 18.027], [2.192, 5.315, 21.802], [9.191, 9.099, 23.192], [5.795, 4.334, 17.034], [9.11, 0.957, 17.998], [0.442, 10.242, 23.617], [0.519, 5.199, 17.777], [5.938, 6.194, 16.029], [5.682, 7.035, 17.7], [2.188, 0.067, 21.798], [0.439, 1.183, 22.091], [2.19, 3.846, 23.194], [3.936, 6.021, 15.609], [5.693, 7.845, 21.602], [5.897, 2.482, 15.925], [10.166, 2.818, 11.974], [3.545, 1.212, 19.756], [9.639, 4.43, 14.107], [5.774, 3.756, 19.412], [8.135, 0.786, 13.471], [6.11, 0.884, 12.398], [2.194, 3.791, 17.525], [0.744, 3.857, 13.276], [9.794, 7.143, 14.85], [2.693, 7.772, 16.207], [7.819, 3.051, 15.107], [6.665, 10.435, 16.342], [1.781, 1.093, 17.758], [5.961, 8.056, 15.086], [3.799, 1.727, 16.127], [8.521, 2.698, 13.2], [1.29, 5.598, 15.669], [3.769, 3.833, 12.82], [1.38, 7.778, 12.992]]}, "structure_after_r2SCAN": {"cell_angstrom": [10.5, 10.5, 29.0], "elements": "O O O O O O Si O O O O Si O Si O O O O O O Si Si O O O Si O O Si Si O O Si O O O Si Si O O O Si O Si O Si O O O O O Si Si Si O O Si Si O Si O Si O Si O O O Si O O O Si O O O Hf O O O Hf Hf Hf O O O Hf Hf O O O O O O O O O O O Hf O O Hf O Hf O Hf O O Hf Hf O O Hf O O Hf Hf Hf O O O O O Hf Hf Hf O O O O O O Hf O O O Hf Hf O O Hf Hf O O Ce O O O Ce O Mg O Mg Ce Ce O O O O O Mg O Mg O", "tags": "10001101011011010100010001101011110100110100101110011000110110110010001012112222121121221212222111111221211221212112211222212111121221121112221211111111111111111111", "positions_angstrom": [[1.862, 5.257, 12.443], [0.661, 9.747, 8.352], [6.392, 0.08, 6.087], [7.056, 6.276, 7.977], [9.921, 9.849, 12.656], [6.645, 4.417, 9.871], [3.548, 4.322, 8.599], [1.882, 10.326, 13.399], [1.014, 5.761, 5.729], [3.255, 7.272, 11.489], [8.301, 8.823, 14.39], [2.032, 4.522, 6.028], [7.782, 8.126, 10.65], [6.396, 8.854, 10.058], [0.21, 8.219, 6.234], [8.896, 2.242, 9.69], [8.786, 9.761, 7.077], [3.529, 5.608, 9.535], [6.623, 9.384, 8.501], [3.448, 2.837, 9.246], [7.683, 5.137, 8.908], [5.198, 9.718, 14.976], [4.848, 4.446, 7.63], [6.923, 8.059, 6.152], [3.56, 4.6, 5.376], [0.043, 5.685, 9.572], [6.652, 3.115, 12.185], [0.083, 6.417, 8.14], [1.472, 10.48, 9.59], [8.781, 2.547, 8.101], [3.699, 9.86, 15.689], [4.587, 4.246, 14.266], [4.34, 6.471, 10.637], [4.845, 5.163, 11.573], [0.452, 0.403, 5.974], [0.882, 1.453, 10.011], [10.4, 6.648, 6.53], [6.131, 1.59, 6.654], [0.324, 4.108, 9.772], [7.201, 5.801, 11.989], [1.228, 3.154, 5.579], [10.332, 2.633, 10.432], [7.602, 1.926, 7.214], [0.953, 1.858, 6.54], [5.417, 7.482, 10.041], [5.069, 4.354, 6.023], [8.854, 5.848, 9.979], [5.897, 10.043, 10.935], [9.671, 0.512, 15.078], [2.431, 1.623, 7.15], [10.278, 2.245, 7.594], [0.944, 9.451, 12.452], [8.865, 10.283, 13.869], [3.51, 1.493, 8.342], [5.62, 2.829, 5.702], [5.017, 1.381, 7.808], [8.311, 6.826, 11.425], [8.314, 4.182, 15.396], [8.871, 6.285, 6.044], [6.366, 4.507, 11.496], [1.365, 9.533, 10.883], [7.275, 6.494, 6.385], [9.464, 6.868, 12.478], [1.768, 6.739, 11.877], [2.263, 4.556, 7.64], [8.531, 4.134, 7.969], [4.943, 0.397, 13.825], [10.399, 9.663, 6.906], [6.222, 5.468, 5.63], [3.064, 0.186, 9.151], [0.85, 6.667, 10.526], [7.186, 9.444, 6.966], [2.193, 9.371, 17.673], [3.384, 10.371, 23.097], [1.629, 6.796, 17.43], [8.647, 7.719, 18.879], [8.62, 2.724, 21.096], [6.88, 7.931, 23.052], [6.886, 10.374, 23.1], [5.131, 3.972, 22.68], [3.361, 0.598, 17.494], [6.882, 1.314, 21.575], [-0.37, 9.134, 18.467], [7.213, 9.031, 18.461], [3.381, 2.678, 23.047], [-0.203, 10.588, 16.998], [3.386, 6.558, 21.574], [8.633, 0.194, 21.286], [7.138, 3.952, 18.565], [3.38, 5.122, 23.105], [3.162, 4.096, 19.318], [1.626, 2.718, 21.094], [-0.114, 5.118, 23.109], [8.628, 7.972, 21.094], [5.135, 0.195, 21.282], [7.013, 1.473, 19.512], [7.212, 5.413, 15.392], [6.865, 6.742, 19.478], [1.513, 2.767, 18.961], [9.098, 6.805, 17.095], [9.201, 4.043, 16.723], [5.135, 9.223, 22.672], [5.129, 2.722, 21.092], [6.665, 0.338, 17.896], [6.881, 5.123, 23.109], [8.672, 2.708, 18.934], [0.257, 8.743, 15.721], [-0.124, 2.676, 23.05], [8.63, 3.973, 22.684], [5.273, 7.982, 18.931], [5.134, 5.442, 21.29], [-0.104, 1.527, 19.48], [6.883, 6.562, 21.58], [-0.069, 6.684, 19.411], [3.414, 7.245, 19.444], [1.636, 9.22, 22.672], [-0.113, 6.556, 21.577], [3.006, 1.361, 13.8], [-0.187, 4.034, 19.056], [1.642, 7.967, 21.088], [6.875, 2.68, 23.052], [3.39, 7.929, 23.045], [8.634, 5.446, 21.297], [1.542, 8.02, 18.987], [3.382, 1.309, 21.572], [2.699, 4.362, 15.609], [3.843, 2.163, 12.286], [4.819, 9.877, 18.358], [1.99, 3.221, 14.032], [-0.109, 7.926, 23.044], [5.216, 1.846, 17.51], [1.634, 5.44, 21.287], [8.634, 9.225, 22.677], [4.551, 4.475, 16.689], [8.601, 1.115, 17.525], [-0.116, 10.367, 23.103], [0.082, 5.369, 17.542], [5.307, 6.218, 15.496], [5.156, 7.112, 17.17], [1.631, 0.192, 21.283], [-0.118, 1.308, 21.577], [1.632, 3.972, 22.68], [3.279, 6.275, 15.09], [5.135, 7.971, 21.088], [5.509, 2.665, 15.498], [10.099, 2.868, 11.988], [3.113, 1.423, 19.309], [9.152, 4.365, 14.023], [5.094, 3.842, 18.991], [7.808, 0.757, 13.13], [5.972, 0.975, 12.197], [1.615, 3.981, 17.208], [0.444, 4.213, 13.348], [9.391, 7.084, 14.826], [2.23, 8.064, 15.696], [7.576, 2.775, 15.075], [6.309, 10.436, 15.906], [1.35, 1.301, 17.285], [5.363, 8.141, 14.618], [3.402, 2.042, 15.729], [8.392, 2.635, 13.107], [0.654, 5.726, 15.274], [3.459, 4.043, 12.636], [1.281, 7.892, 12.938]]}, "run_times": ["melt and quench of 2 cells with the learned potential PET-MAD, 64 runs (164 atoms): 2,116 to 5,305 s each on 4 vCPUs (AMD EPYC, Intel Xeon).", "r²SCAN relaxation, 128 runs (164 atoms): 418 to 20,547 s each on 16 vCPUs (AMD EPYC, Intel Xeon).", "HSE06 single point, 4 runs (164 atoms): 503 to 865 s each on 16 vCPUs (AMD EPYC, Intel Xeon)."]}